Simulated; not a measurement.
{"formula": "Sc4Ir7Ge6", "space_group": "Im-3m", "property": "relaxed structure and formation energy", "method": {"name": "r²SCAN", "program": "our DFT code", "known_error": "On alloys and other crystals with few anions or none in our tests, it missed measured formation enthalpies by 0.05 eV per atom and volumes by 1.5% on average. Its competing phases and elements may have used one too. Put on one zero, their energies agreed within 0.13 meV per atom in nine of ten, but about one magnetic run in fifty ended in another state."}, "notes": ["A learned potential took the relaxation's first steps, and DFT finished it. No distortion of lower symmetry was looked for, except any that an order of spins or orbitals brings, so the crystal may be unstable against one.", "The values with spin–orbit coupling rest on a further run, with no atom moved. All the others leave it out. In our tests on six compounds, our DFT code and VASP differed by 0.01 eV per atom on average in the coupling's effect on the formation energy.", "The hull is built from a list of measured and predicted phases of these elements, in the same method. Most of those were relaxed by a learned potential and then loosely by DFT, which in a few left the potential's cell as it was.", "In our tests the cohesive energies of 22 transition metals missed by 0.4 eV per atom on average, and a compound carries its elements' errors in proportion.", "The states at the Fermi level are averaged over about 0.1 eV.", "A label such as Ir1 counts that element's sites, in the structure's order.", "The formation energy is relative to hcp Sc (ferromagnetic in r²SCAN, unlike the real metal; the moments lower it by about 40 meV per atom), fcc Ir and diamond Ge.", "Our list of phases has no other structure of this formula, so none was compared."], "values": {"formation_energy_eV_per_atom": -0.927, "energy_above_hull_meV_per_atom": 0, "cohesive_energy_eV_per_atom": 6.18, "band_gap_eV": 0.0, "states_at_fermi_level_per_eV_per_atom": 0.38, "unenhanced_sommerfeld_coefficient_mJ_per_K2_per_mol_of_atoms": 0.9, "density_g_per_cm3": 12.05, "volume_Å3_per_atom": 15.9, "magnetic_order": "none", "formation_energy_with_spin_orbit_eV_per_atom": -0.911, "band_gap_with_spin_orbit_eV": 0.0, "states_at_fermi_level_with_spin_orbit_per_eV_per_atom": 0.42, "dimensions_of_bonding": 3, "is_polar": false, "nearest_neighbours_Å": {"Ir–Ge": 2.54, "Sc–Ir": 2.88}, "neighbours": {"Sc": "6 Ir at 2.88 Å and 6 Ge at 2.93 Å [distorted cuboctahedron]", "Ir1": "6 Ge at 2.55 Å [octahedron]", "Ir2": "4 Ge at 2.54 Å, 4 Ir at 2.88 Å and 4 Sc at 2.88 Å [cuboctahedron]", "Ge": "5 Ir (4 at 2.54 and 1 at 2.55 Å) and 4 Sc at 2.93 Å"}, "shortest_distances_of_other_pairs_Å": {"Ge–Ge": 3.05}, "lowest_mixture_of_other_formulas": [{"formula": "ScIrGe", "space_group": "Pnma", "share_of_atoms": 0.576, "formation_energy_eV_per_atom": -1.035, "structure_is_from": "the Materials Project"}, {"formula": "Ir4Ge5", "space_group": "P-4c2", "share_of_atoms": 0.251, "formation_energy_eV_per_atom": -0.355, "structure_is_from": "the Materials Project"}, {"formula": "Sc2Ir5Ge", "space_group": "Pbam", "share_of_atoms": 0.173, "formation_energy_eV_per_atom": -0.771, "structure_is_by_analogy": true}], "energy_above_that_mixture_meV_per_atom": -109}, "structure": {"cell": {"a": 8.147}, "sites": [["Sc", "8c", 0.25, 0.25, 0.25], ["Ir", "2a", 0, 0, 0], ["Ir", "12d", 0.25, 0, 0.5], ["Ge", "12e", 0.3131, 0, 0]], "relaxed_in": "r²SCAN", "before_relaxation": {"source": "a calculated one from the Materials Project", "space_group": "Im-3m", "cell": {"a": 8.156}, "sites": [["Sc", "8c", 0.25, 0.25, 0.25], ["Ir", "2a", 0, 0, 0], ["Ir", "12d", 0.25, 0, 0.5], ["Ge", "12e", 0.3131, 0, 0]]}}, "notes_on_the_results": {"notes": ["The relaxed crystal is itself among the listed phases, one from the Materials Project, and the Materials Project or the COD lists a sample in its space group.", "No lower state came from starting with parallel or opposed spins."]}, "run_times": {"relaxation_and_ground_state": ["Our DFT code, r²SCAN single point, 9 runs (17 atoms): from 7 s (108 k-points, light settings) to 40 s (5×5×5 k-mesh, spin-polarised, light settings) on 4 vCPUs, summing to 2.1 min.", "Our DFT code, r²SCAN single point, 3 runs (34 atoms, 54 k-points, spin-polarised, light settings): 13 to 21 s each on 16 vCPUs (AMD EPYC), summing to 54 s.", "Our DFT code, r²SCAN relaxation (17 atoms, 6×6×6 k-mesh, 4 steps): 8 s on 16 vCPUs (AMD EPYC).", "Our DFT code, r²SCAN single point with band energies (17 atoms, 6×6×6 k-mesh, bands at 50 k-points): 8 s on 16 vCPUs (AMD EPYC).", "Our DFT code, r²SCAN single point with density of states (17 atoms, 4×4×4 k-mesh, 8×8×8 k-mesh for the density of states): 16 s on 4 vCPUs (AMD EPYC).", "Our DFT code, r²SCAN+SOC single point with density of states (17 atoms, 4×4×4 k-mesh, 8×8×8 k-mesh for the density of states): 17 s on 16 vCPUs (AMD EPYC).", "Together these used 33 vCPU-minutes."]}}